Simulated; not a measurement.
{"formula": "ZrVCo4", "space_group": "F-43m", "property": "magnetic ground state among collinear orders", "method": {"name": "r²SCAN", "program": "dft", "known_error": "On metals of V to Ni other than oxides and halides in our tests, it told rightly whether a magnet has a net moment or is an antiferromagnet in 82 of 96, made strong magnets' net moments 14% too large on average, and gave moments to 13 of 22 that have no magnetic order. Its competing phases and elements may have used any of our builds. Put on one zero, their energies agreed within 0.13 meV per atom in nine of ten, but about one magnetic run in fifty ended in another state."}, "notes": ["The moments are spins alone, and a site's is that within a sphere whose radius is about 0.4 of its atom's shortest bond.", "Moments that are too large can reverse the polarisation's sign, as they do in iron.", "r²SCAN puts the magnetic metals Cr, Fe and Co too low in energy beside many of their compounds, so one that has been made can seem unstable, most of all where that element is among its competing phases.", "In our tests r²SCAN made most magnetic metals' net moments too large, a few by over half. A weak moment can be several times too large, and even a large one may not be real."], "caution": "Some of these results are doubtful; see the notes after them.", "structure": {"cell": {"a": 6.788}, "sites": [["Zr", "4a", 0, 0, 0], ["V", "4c", 0.25, 0.25, 0.25], ["Co", "16e", 0.6244, 0.6244, 0.6244]], "relaxed_in": "r²SCAN", "starting_structure": "a calculated one from the Alexandria database"}, "values": {"magnetic_order": "ferromagnetic", "kind_of_order_is_decided_in_this_method": true, "net_moment_μB_per_formula_unit": 7.17, "magnetisation_T": 1.07, "site_moments_μB": {"Zr": -0.17, "V": 1.67, "Co": 1.54}, "spin_polarisation_at_fermi_level_percent": -65, "list_of_orders": [{"order": "parallel spins", "energy_meV_per_magnetic_atom": 0}, {"order": "Co opposed to V (spins opposed in none of the Co–Co pairs at 2.39 Å, none at 2.41 Å and all of the Co–V pairs at 2.81 Å) (2.2 μB on V)", "energy_meV_per_magnetic_atom": 28}, {"order": "spins opposed in 2/3 of the Co–Co pairs at 2.39 Å, none at 2.41 Å and 1/3 of the Co–V pairs at 2.81 Å", "energy_meV_per_magnetic_atom": 67}]}, "ground_state": {"method": "r²SCAN", "program": "dft", "energy_above_hull_meV_per_atom": 89}, "notes_on_the_results": {"notes": ["By their coarse meshes of k-points, the list's energies can be several meV off.", "The polarisation is averaged over about 0.1 eV, and is negative since it favours the minority spin.", "This is the lowest state found from 11 collinear starts. The list's distances and energies, per V or Co atom, are from rougher runs with fewer k-points, on the structure relaxed from parallel spins. With the two compared states relaxed and with the full k-points, the best other state lies 28 meV per V or Co atom higher. The list leaves out further states, from +73 up."]}}